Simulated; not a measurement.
{"formula": "LaSc(AsO4)2", "space_group": "P-3m1", "property": "refractive index and optical absorption", "method": {"name": "r²SCAN by independent particles, moved to HSE06's gap, without excitons, local fields, phonons or spin–orbit coupling", "program": "dft", "known_error": "In our tests on 54 crystals with direct gaps over 1.2 eV, it missed the refractive index measured below the gap by 3% on average, while Abbe numbers were about a quarter too high, and absorption near the edge was often only half the measured."}, "notes": ["r²SCAN misplaces the f levels of La, so the transitions from or to them are unreliable.", "The remaining notes are on the crystal's structure and ground state.", "The gap in r²SCAN is typically 20 to 30% too narrow, by our tests."], "structure": {"cell": {"a": 5.409, "c": 6.937}, "sites": [["La", "1a", 0, 0, 0], ["Sc", "1b", 0, 0, 0.5], ["As", "2d", "1/3", "2/3", 0.2207], ["O", "2d", "1/3", "2/3", 0.9804], ["O", "6i", 0.1632, 0.8368, 0.298]], "relaxed_in": "r²SCAN", "starting_structure": "a calculated one from the Alexandria database"}, "values": {"refractive_index_at_long_wavelengths": 1.78, "electronic_permittivity": 3.16, "refractive_index_at_589_nm": 1.8, "refractive_index_at_589_nm_by_polarisation": {"across c": 1.79, "along c": 1.82}, "birefringence_at_long_wavelengths": 0.035, "birefringence_at_589_nm": 0.035, "abbe_number": 46, "onset_of_direct_absorption_at_1_per_μm_eV": 6.17, "onset_above_band_gap_eV": 0.51, "onset_of_direct_absorption_at_10_per_μm_eV": 6.32, "direct_absorption_at_589_nm_per_μm": 0, "efficiency_of_an_ideal_solar_cell_0.5_μm_thick_by_direct_absorption_percent": 0.0}, "ground_state": {"method": "r²SCAN", "program": "dft", "energy_above_hull_meV_per_atom": 85, "magnetic_order": "none"}, "notes_on_the_results": {"notes": ["Every transition is moved up by 1.31 eV, which makes the least direct gap 5.70 eV, as in HSE06. The band gap in HSE06 is 5.66 eV, and without phonons nothing is absorbed between the two.", "The transition across r²SCAN's least direct gap, at A, is forbidden or nearly so: its Kane energy 2|p|²/m is under 0.01 eV. The first transition at that point whose mean Kane energy is 1 eV or more lies 1.40 eV higher.", "Direct absorption that is under 1 per μm, but can still matter in a thick piece, begins at the least direct gap of 5.70 eV.", "The polarisations' onsets lie close together: their spread, from where one reaches 1 per μm to where all do, is 0.04 eV.", "Up to 13 eV, the mean ε₂, smoothed by 0.1 eV, has peaks of 3.8 at 7.6 eV, 5.0 at 8.5 eV and 3.0 at 10.4 eV.", "The onsets share the error of HSE06's gap. In our tests on crystals other than halides to which it gave 4 to 6 eV, HSE06 missed 14 measured band gaps by 0.4 eV on average, nearly always too narrow, and 28 edges of absorption by as much, either way."]}, "run_times": {"this_property": ["HSE06 single point with band energies (12 atoms, 36 k-points, bands at 3 k-points): 15 s on 16 vCPUs (AMD EPYC).", "r²SCAN single point with independent-particle optics, 2 runs (12 atoms, 100 k-points): 12 s (1 k-point for the optics, 39 empty bands) and 6.0 min (55 empty bands, k·p interpolation between the k-points) on 4 vCPUs (AMD EPYC).", "Together these used 29 vCPU-minutes."]}}